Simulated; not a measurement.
{"material": "amorphous SiO₂/largely crystalline HfO₂ with an oxide layer of 75% Zr and 25% Pb", "family": "dipole layers between amorphous silica and largely crystalline hafnia", "design": {"dopant": "Zr", "codopant": "Pb", "share": 25}, "added_cations_1e14_per_cm2": {"Pb": 1.81, "Zr": 5.44}, "method": "Learned potentials made this structure. NEP89 quenched the two films, and PET-MAD relaxed them, and then, with every mass set to 25 u, melted the middle of the stack at 5000 K, held it at 3200 K for 4.5 ps, cooled it to 1400 K in 9 ps and then to 100 K, and relaxed it. r²SCAN at 500 eV (PAW, Γ point, dipole correction) then relaxed it for up to 12 steps, towards 0.12 eV/Å. Atoms tagged 0 stayed where the potentials put them, and those tagged 2 moved as one body. The undoped stacks' and crystalline oxides' values were calculated beforehand in the DFT code, with the same PAW files. A threshold shift is the vacuum step of a blank, which is the same stack with a layer of HfO₂, less this stack's.", "check_against_measurements": "This method missed its check: for six elements, differences between mean shifts were 0.32 V off, where 0.25 was allowed and predicting no change gives 0.44. That supports a large change's direction, and not its size. The other quantities are unchecked. No measured shift was compared for Pb. No measured shift was compared for Zr.", "limits": "There is no silicon channel, gate metal or fixed charge, and the layer was put at the interface by hand. The potentials have no explicit long-range electrostatics. PET-MAD's energies favour large dipoles more than r²SCAN's do, so it probably exaggerates differences between layers. The slab's free faces can set its gap. The melt's height is fixed by an assumed volume for each oxide, which the added thickness mostly repeats.", "note": "This is one small glass. Its step scatters from glass to glass by 0.6 to 1.2 V, depending on the layer, so only the mean of many is a prediction. A state's shares are as the DFT code divides it among the atoms, and another division would give other shares.", "zero_of_the_shifts": "The blank only adds HfO₂ to HfO₂, which should shift nothing, yet its vacuum step lies 0.26 ± 0.05 V from that of the stack with no layer, for an unknown cause. So the zero of these shifts is unsure by about that much, and those from the blank were mostly more negative than the measured ones. This layer's mean shift is negative from the blank and positive from the stack with no layer, so the calculation doesn't show which way it moves a threshold.", "threshold_shift_of_all_cells_V": {"mean": -0.246, "standard_error": 0.059, "cells": 128, "mean_from_the_stack_with_no_layer": 0.019}, "r2SCAN": {"vacuum_step_hafnia_less_silica_eV": -1.874, "slab_gap_eV": 4.005, "highest_filled_state_shares": {"O": 0.74, "Si": 0.0, "Hf": 0.04, "Zr": 0.01, "Pb": 0.22}, "lowest_empty_state_shares": {"O": 0.39, "Si": 0.0, "Hf": 0.39, "Zr": 0.22, "Pb": 0.0}, "threshold_shift_V": 0.509, "largest_force_left_eV_per_angstrom": 0.096, "dopants": {"Pb": {"effective_coordination_number": 4.57, "oxygen_bond_angstrom": 2.418, "share_of_its_oxygens_on_Si": 0.18, "share_of_its_oxygens_on_Hf": 0.91}, "Zr": {"effective_coordination_number": 4.99, "oxygen_bond_angstrom": 2.067, "share_of_its_oxygens_on_Si": 0.2, "share_of_its_oxygens_on_Hf": 0.8}}, "Si_O_Si_bridges": 43, "oxygens_on_one_Si": 10, "O_O_bonds": 0}, "structure_from_the_learned_potentials": {"cell_angstrom": [10.5, 10.5, 29.0], "elements": "O O O O O Si Si O Si Si Si Si O O O O O O Si O O O Si O Si Si O Si Si O O O O O O Si O O O O Si O O O O Si Si Si O O O Si Si Si O O O O O O O Si O O O Si O O Si Si O O Hf O O O Hf Hf O O O O Hf O O Hf O O Hf O Hf O O O Hf O O O O O Hf Hf O O O O O O O Hf O O O O O O O Hf Hf Hf Hf O O O O O Hf O O Hf Hf O O Hf Hf O O Hf Hf O Hf Hf O O O O O O Zr O O O Zr O Pb O Pb Zr Zr Zr O O O O Zr O", "tags": "0001110111010010110000111011001110100011000101001010110000100111100011111221121121211121112222111222211222222112111211222111222222121121121112211111111111111111111111", "positions_angstrom": [[0.65, 7.372, 8.469], [7.923, 1.244, 8.697], [8.606, 9.774, 5.684], [1.841, 3.285, 12.723], [3.011, 9.517, 10.377], [7.867, 6.776, 9.845], [7.054, 9.508, 6.127], [5.104, 5.47, 10.088], [7.981, 2.835, 9.079], [5.502, 6.537, 11.248], [3.577, 5.791, 7.059], [4.127, 0.025, 13.952], [9.646, 9.429, 7.992], [1.666, 3.479, 5.132], [9.091, 7.797, 10.006], [0.365, 2.667, 7.23], [4.031, 3.249, 9.305], [2.836, 4.943, 11.09], [6.63, 6.561, 6.862], [2.725, 1.775, 6.754], [2.504, 6.864, 6.46], [7.392, 6.573, 8.307], [1.342, 5.276, 17.008], [1.865, 1.161, 11.263], [5.112, 2.372, 10.161], [6.426, 0.661, 8.435], [5.435, 0.816, 9.725], [9.347, 4.291, 11.19], [10.016, 9.482, 6.424], [9.395, 3.806, 5.36], [9.239, 3.137, 10.036], [8.294, 5.422, 10.64], [0.596, 1.034, 15.119], [0.58, 0.2, 6.241], [10.21, 3.951, 19.969], [1.262, 1.297, 7.244], [8.175, 3.65, 7.673], [7.003, 2.709, 5.433], [6.581, 3.087, 9.942], [4.197, 7.434, 11.476], [0.353, 3.848, 6.084], [1.536, 0.612, 8.672], [5.041, 6.431, 7.151], [3.175, 1.291, 13.639], [3.737, 4.37, 6.314], [1.642, 4.858, 12.17], [5.783, 1.675, 5.743], [3.136, 2.977, 5.748], [9.268, 3.225, 15.672], [4.432, 2.27, 5.016], [2.296, 8.51, 12.829], [7.929, 3.869, 6.086], [3.679, 4.786, 9.742], [1.727, 10.479, 10.146], [6.676, 9.743, 7.7], [6.801, 7.912, 5.957], [5.627, 1.62, 7.377], [6.175, 0.134, 5.301], [6.107, 5.905, 12.589], [0.434, 5.36, 6.7], [0.163, 8.031, 6.007], [10.247, 8.524, 9.19], [0.455, 9.478, 10.298], [6.373, 5.041, 15.857], [1.599, 9.206, 18.136], [0.928, 6.899, 6.913], [2.892, 5.455, 8.491], [7.207, 5.324, 5.976], [3.472, 8.821, 11.777], [2.83, 2.049, 12.254], [4.316, 2.333, 11.601], [9.187, 3.592, 12.633], [4.562, 5.775, 16.533], [1.425, 0.152, 21.972], [10.169, 8.257, 23.982], [8.037, 6.113, 18.103], [4.809, 9.611, 16.651], [3.172, 1.569, 22.455], [9.222, 9.4, 15.673], [10.202, 1.43, 20.278], [6.673, 0.199, 23.926], [4.521, 9.817, 12.552], [10.17, 6.817, 22.458], [3.421, 9.522, 15.035], [10.345, 5.565, 16.61], [7.459, 10.158, 15.037], [4.92, 7.932, 22.168], [3.064, 6.532, 20.381], [1.393, 10.462, 19.813], [10.167, 6.448, 20.276], [4.921, 9.405, 23.557], [8.432, 5.403, 21.972], [3.171, 0.199, 23.928], [8.418, 7.929, 22.17], [3.138, 2.536, 18.42], [1.459, 1.331, 18.175], [3.087, 9.357, 20.201], [6.667, 8.258, 23.984], [4.921, 2.683, 22.165], [6.673, 5.448, 23.927], [4.922, 4.154, 23.555], [8.403, 4.879, 16.372], [1.679, 6.295, 18.29], [10.174, 5.448, 23.932], [3.172, 5.45, 23.93], [3.172, 8.259, 23.982], [8.432, 0.152, 21.972], [1.424, 5.402, 21.973], [10.174, 0.197, 23.93], [1.359, 5.124, 19.982], [8.48, 6.182, 14.786], [8.422, 2.68, 22.17], [3.058, 3.918, 19.983], [0.985, 8.265, 15.458], [6.583, 3.918, 20.018], [1.421, 7.93, 22.171], [6.666, 6.497, 20.294], [3.098, 7.857, 18.79], [3.17, 6.82, 22.457], [6.669, 6.819, 22.458], [1.422, 9.404, 23.557], [5.01, 8.915, 18.705], [6.715, 10.015, 16.879], [8.522, 3.648, 18.141], [4.926, 0.156, 21.972], [10.173, 3.008, 23.979], [8.422, 9.403, 23.557], [6.67, 3.009, 23.981], [1.424, 2.68, 22.168], [1.424, 4.154, 23.557], [8.566, 0.053, 19.796], [3.174, 3.008, 23.981], [6.662, 0.875, 20.2], [6.606, 7.55, 18.449], [6.671, 1.57, 22.456], [10.253, 9.385, 20.118], [4.821, 6.368, 18.497], [8.425, 4.154, 23.556], [4.804, 0.105, 19.843], [7.85, 8.832, 19.22], [8.296, 4.946, 19.825], [10.173, 1.567, 22.455], [4.923, 5.405, 21.971], [3.251, 1.414, 20.235], [5.43, 0.337, 14.872], [8.348, 1.048, 13.952], [1.404, 3.827, 17.849], [1.653, 5.924, 13.365], [6.522, 6.675, 14.374], [4.437, 6.592, 14.616], [7.169, 8.534, 13.965], [0.306, 4.996, 11.252], [4.921, 4.917, 19.915], [3.523, 7.781, 16.804], [9.754, 7.821, 13.86], [6.023, 7.542, 16.473], [9.97, 7.79, 18.451], [10.159, 2.506, 18.432], [0.448, 10.071, 16.367], [9.788, 2.292, 14.084], [4.346, 3.968, 17.71], [6.646, 7.485, 10.61], [4.258, 0.788, 17.909], [9.385, 0.653, 17.964], [2.572, 7.426, 14.55], [2.53, 5.444, 15.956]]}, "structure_after_r2SCAN": {"cell_angstrom": [10.5, 10.5, 29.0], "elements": "O O O O O Si Si O Si Si Si Si O O O O O O Si O O O Si O Si Si O Si Si O O O O O O Si O O O O Si O O O O Si Si Si O O O Si Si Si O O O O O O O Si O O O Si O O Si Si O O Hf O O O Hf Hf O O O O Hf O O Hf O O Hf O Hf O O O Hf O O O O O Hf Hf O O O O O O O Hf O O O O O O O Hf Hf Hf Hf O O O O O Hf O O Hf Hf O O Hf Hf O O Hf Hf O Hf Hf O O O O O O Zr O O O Zr O Pb O Pb Zr Zr Zr O O O O Zr O", "tags": "0001110111010010110000111011001110100011000101001010110000100111100011111221121121211121112222111222211222222112111211222111222222121121121112211111111111111111111111", "positions_angstrom": [[0.65, 7.372, 8.469], [7.923, 1.244, 8.697], [8.606, 9.774, 5.684], [1.879, 3.323, 12.653], [2.998, 9.508, 10.289], [7.887, 6.745, 9.839], [7.054, 9.508, 6.127], [5.102, 5.489, 9.996], [7.951, 2.829, 9.066], [5.486, 6.52, 11.184], [3.577, 5.791, 7.059], [3.936, 0.002, 13.919], [9.646, 9.429, 7.992], [1.666, 3.479, 5.132], [9.107, 7.766, 10.006], [0.365, 2.667, 7.23], [3.986, 3.235, 9.351], [2.849, 5.049, 11.088], [6.63, 6.561, 6.862], [2.725, 1.775, 6.754], [2.504, 6.864, 6.46], [7.392, 6.573, 8.307], [0.939, 5.039, 16.852], [1.861, 1.148, 11.248], [5.094, 2.354, 10.175], [6.426, 0.661, 8.435], [5.43, 0.809, 9.723], [9.325, 4.23, 11.168], [10.016, 9.482, 6.424], [9.395, 3.806, 5.36], [9.203, 3.068, 10.041], [8.29, 5.38, 10.632], [0.292, 0.849, 14.977], [0.58, 0.2, 6.241], [9.763, 3.707, 19.741], [1.262, 1.297, 7.244], [8.175, 3.65, 7.673], [7.003, 2.709, 5.433], [6.552, 3.087, 9.928], [4.235, 7.481, 11.41], [0.353, 3.848, 6.084], [1.536, 0.612, 8.672], [5.041, 6.431, 7.151], [3.034, 1.305, 13.654], [3.737, 4.37, 6.314], [1.598, 4.847, 12.084], [5.783, 1.675, 5.743], [3.136, 2.977, 5.748], [8.983, 2.936, 15.754], [4.432, 2.27, 5.016], [2.217, 8.446, 12.682], [7.929, 3.869, 6.086], [3.67, 4.791, 9.737], [1.711, 10.474, 10.129], [6.676, 9.743, 7.7], [6.801, 7.912, 5.957], [5.627, 1.62, 7.377], [6.175, 0.134, 5.301], [5.962, 5.785, 12.522], [0.434, 5.36, 6.7], [0.163, 8.031, 6.007], [10.246, 8.521, 9.189], [0.434, 9.485, 10.299], [5.98, 4.798, 15.757], [1.136, 8.957, 17.994], [0.928, 6.899, 6.913], [2.892, 5.455, 8.491], [7.207, 5.324, 5.976], [3.428, 8.814, 11.693], [2.805, 2.051, 12.234], [4.317, 2.302, 11.629], [9.147, 3.559, 12.632], [4.154, 5.514, 16.391], [0.939, -0.104, 21.817], [9.683, 8.002, 23.827], [7.611, 5.855, 17.985], [4.501, 9.418, 16.562], [2.686, 1.313, 22.3], [8.906, 9.178, 15.54], [9.71, 1.2, 20.095], [6.188, -0.057, 23.772], [4.383, 9.87, 12.506], [9.684, 6.562, 22.303], [3.195, 9.426, 14.908], [9.933, 5.337, 16.484], [7.16, 10.012, 14.984], [4.435, 7.676, 22.013], [2.604, 6.295, 20.226], [0.917, 10.23, 19.659], [9.704, 6.2, 20.13], [4.436, 9.149, 23.402], [7.947, 5.148, 21.818], [2.686, -0.056, 23.773], [7.932, 7.674, 22.016], [2.684, 2.297, 18.269], [1.009, 1.072, 17.987], [2.623, 9.116, 20.042], [6.182, 8.002, 23.83], [4.435, 2.427, 22.01], [6.187, 5.192, 23.772], [4.436, 3.899, 23.4], [7.983, 4.625, 16.29], [1.255, 6.061, 18.135], [9.688, 5.193, 23.777], [2.686, 5.194, 23.775], [2.686, 8.004, 23.828], [7.947, -0.104, 21.818], [0.938, 5.146, 21.818], [9.688, -0.058, 23.775], [0.895, 4.886, 19.823], [8.096, 5.998, 14.771], [7.936, 2.425, 22.015], [2.577, 3.667, 19.84], [0.683, 8.152, 15.288], [6.096, 3.679, 19.919], [0.935, 7.674, 22.016], [6.184, 6.242, 20.152], [2.667, 7.628, 18.625], [2.684, 6.564, 22.302], [6.183, 6.563, 22.303], [0.936, 9.149, 23.402], [4.594, 8.68, 18.599], [6.41, 9.729, 16.828], [7.972, 3.371, 18.043], [4.44, -0.1, 21.817], [9.688, 2.752, 23.824], [7.936, 9.148, 23.402], [6.184, 2.753, 23.826], [0.939, 2.425, 22.013], [0.938, 3.898, 23.402], [8.098, -0.166, 19.622], [2.688, 2.752, 23.827], [6.193, 0.632, 20.063], [6.178, 7.304, 18.352], [6.185, 1.315, 22.302], [9.789, 9.156, 19.958], [4.362, 6.139, 18.344], [7.939, 3.898, 23.402], [4.332, -0.133, 19.711], [7.414, 8.567, 19.153], [7.825, 4.672, 19.697], [9.687, 1.311, 22.3], [4.437, 5.149, 21.816], [2.765, 1.17, 20.084], [5.188, 0.287, 14.904], [8.02, 0.933, 13.875], [0.982, 3.576, 17.663], [1.412, 5.913, 13.265], [6.172, 6.531, 14.336], [4.096, 6.35, 14.491], [6.742, 8.419, 13.948], [0.298, 4.881, 11.124], [4.436, 4.677, 19.759], [3.127, 7.602, 16.635], [9.44, 7.569, 13.795], [5.618, 7.31, 16.387], [9.519, 7.552, 18.3], [9.677, 2.291, 18.173], [0.108, 9.894, 16.256], [9.486, 2.124, 14.057], [3.924, 3.723, 17.618], [6.689, 7.447, 10.645], [3.851, 0.563, 17.783], [8.957, 0.409, 17.774], [2.328, 7.38, 14.421], [2.15, 5.194, 15.831]]}, "run_times": ["melt and quench of 2 cells with the learned potential PET-MAD, 64 runs (166 atoms): 2,293 to 5,320 s each on 4 vCPUs (AMD EPYC, Intel Xeon).", "r²SCAN relaxation, 128 runs (166 atoms): 128 to 1,080 s each on 16 vCPUs (AMD EPYC, Intel Xeon).", "HSE06 single point, 4 runs (166 atoms): 468 to 737 s each on 16 vCPUs (AMD EPYC, Intel Xeon)."]}